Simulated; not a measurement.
{"formula": "CsK2PdF5", "space_group": "P4/mbm", "property": "electric field gradients and quadrupole couplings", "method": {"name": "r²SCAN", "program": "dft", "known_error": "In our tests on 74 crystals, 83 quadrupole couplings of various elements lay typically 10% from the measured ones, and within 25% four times in five, though small ones can be far off."}, "notes": ["The gradients are for atoms at rest. Vzz is the tensor's principal value of largest size. A coupling is the size of eQVzz/h, for the isotope's tabulated quadrupole moment Q (Stone, IAEA, INDC(NDS)-0833, 2021). A site's number counts its element's sites in the structure's order.", "The remaining notes are on the crystal's structure and ground state.", "In our tests on compounds of Rh, Ir, Pd, Pt or Au with oxygen or a halogen, the gap in r²SCAN was typically 30 to 50% narrower than HSE06's, which may itself be too wide."], "structure": {"cell": {"a": 7.317, "c": 6.211}, "sites": [["Cs", "2a", 0, 0, 0], ["K", "4h", 0.1753, 0.6753, 0.5], ["Pd", "2d", 0, 0.5, 0], ["F", "2b", 0, 0, 0.5], ["F", "8k", 0.3681, 0.8681, 0.2269]], "relaxed_in": "r²SCAN", "starting_structure": "a calculated one from the Materials Project"}, "values": {"sites": {"Cs": {"Vzz_1e21_V_per_m2": -8.34, "asymmetry": 0.0, "isotope": "133Cs", "quadrupole_coupling_size_MHz": 0.691, "highest_NQR_line_MHz": 0.148}, "K": {"Vzz_1e21_V_per_m2": -2.04, "asymmetry": 0.73, "Vzz_axis": "at right angles to c", "isotope": "39K", "quadrupole_coupling_size_MHz": 2.98, "highest_NQR_line_MHz": 1.61}, "Pd": {"Vzz_1e21_V_per_m2": null}, "F1": {"Vzz_1e21_V_per_m2": 0.013, "asymmetry": 0.0}, "F2": {"Vzz_1e21_V_per_m2": 14.6, "asymmetry": 0.02}}}, "ground_state": {"method": "r²SCAN", "program": "dft", "energy_above_hull_meV_per_atom": 0, "magnetic_order": "none"}, "notes_on_the_results": {"notes": ["In 10²¹ V/m², Vzz comes out as −20.3 (asymmetry 0.07) at Pd. That isn't given as a value, since it's what is left of large parts that cancel, on which our codes have disagreed."]}, "run_times": {"this_property": ["r²SCAN single point with electric field gradients (18 atoms, 108 k-points): 17 s on 4 vCPUs (AMD EPYC)."]}}